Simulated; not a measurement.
{"formula": "SrNiAs", "space_group": "P-6m2", "property": "electric field gradients and quadrupole couplings", "method": {"name": "r²SCAN", "program": "our DFT code", "known_error": "In our tests on 74 crystals, 83 quadrupole couplings of various elements lay typically 10% from the measured ones, and within 25% four times in five, though small ones can be far off."}, "notes": ["The gradients are for atoms at rest. Vzz is the tensor's principal value of largest size. A coupling is the size of eQVzz/h, for the isotope's tabulated quadrupole moment Q (Stone, IAEA, INDC(NDS)-0833, 2021).", "The gradient at Ni is less sure than the known error says. In our repeats of gradients over 0.3 × 10²¹ V/m² that passed our other checks, our DFT code's and VASP's sizes differed by over a quarter at 17 of 48 sites of Ni and 12 of 44 of Ir, against 4% of all others."], "caution": "Some of these results are doubtful; see the notes after them.", "structure": {"cell": {"a": 4.056, "c": 4.535}, "sites": [["Sr", "1a", 0, 0, 0], ["Ni", "1d", "1/3", "2/3", 0.5], ["As", "1f", "2/3", "1/3", 0.5]], "relaxed_in": "r²SCAN", "starting_structure": "a calculated one from the Alexandria database"}, "values": {"sites": {"Sr": {"Vzz_1e21_V_per_m2": -4.06, "asymmetry": 0.0, "isotope": "87Sr", "quadrupole_coupling_size_MHz": 30.0, "highest_NQR_line_MHz": 4.99}, "Ni": {"Vzz_1e21_V_per_m2": 0.76, "asymmetry": 0.0, "isotope": "61Ni", "quadrupole_coupling_size_MHz": 2.97, "highest_NQR_line_MHz": 1.49}, "As": {"Vzz_1e21_V_per_m2": -1.84, "asymmetry": 0.0, "Vzz_axis": "along c", "isotope": "75As", "quadrupole_coupling_size_MHz": 13.8, "highest_NQR_line_MHz": 6.9}}}, "ground_state": {"method": "r²SCAN", "program": "our DFT code", "energy_above_hull_meV_per_atom": 11, "magnetic_order": "none"}, "notes_on_the_results": {"notes": ["At As, a coarser mesh of k-points changes the gradient by 8%.", "By Löwdin's projections, As's p orbital along the axis of Vzz holds 1.39 electrons, and the two across it 1.29 each on average. These counts move charge from anions to cations, so they compare only between sites with like neighbours, and to about 0.03 electron. In our tests an imbalance of under 0.2 electron followed the gradient poorly.", "At Sr and Ni, a coarser mesh of k-points may change the gradient by up to a quarter, or by 0.04 × 10²¹ V/m² where it is small."]}, "run_times": {"this_property": ["Our DFT code, r²SCAN single point with electric field gradients (3 atoms, 19,600 k-points): 22 s on 16 vCPUs (AMD EPYC).", "Our DFT code, r²SCAN single point with electric field gradients (3 atoms, 7,200 k-points): 31 s on 4 vCPUs (AMD EPYC).", "Our DFT code, r²SCAN single point (3 atoms, 16×16×16 k-mesh): 23 s on 4 vCPUs (AMD EPYC).", "Together these used 9.5 vCPU-minutes."]}}